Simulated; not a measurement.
{"material": "amorphous Ti₀.₈Zr₀.₂O₂ on GaN", "family": "amorphous insulators on GaN and silicon carbide", "design": {"channel": "GaN", "host": "Ti", "guest": "Zr", "share": 0.2, "nitrogen": 0}, "what": "one periodic stack of amorphous Ti₀.₈Zr₀.₂O₂ and GaN(0001), with two interfaces", "formula": "Ga120Ti28Zr7H18N120O79", "method": "Quenched from the melt with the learned potential PET-MAD, and partly relaxed in r²SCAN with the channel's inner planes held. The barriers use this stack's line-up, HSE06 edges for the channel, and dielectric-dependent PBE0 edges for the vibrating glass. The channel is two mirrored halves, whose backs are capped with hydrogen and face each other across a gap.", "check_against_measurements": {"summary": "Barriers for holes were compared with 18 photoemission values from three groups, mostly of simple oxides on GaN. A change of insulator within one group's values was 0.63 eV off, against 1.03 eV for predicting no change, but among the metal oxides alone it was hardly better than predicting no change. Barriers for electrons failed the same check (1.6 eV off, no better than no change), and oxynitrides, the interface's own dipole and the other properties are unchecked.", "properties": {"barrier for holes": {"bar": "missed, with an error in a change of 0.63 eV, where 0.5 was allowed and predicting no change gives 1.03", "least_change_taken_as_resolved": "0.65 eV"}}, "failed": {"barrier for electrons": "an error in a change of 1.63 eV, against a bar of 0.50 and 1.60 for predicting no change"}}, "known_limit": "Against 12 measured cases on GaN and SiC, ten of this method's conduction edges were within about 0.8 eV, as often high as low. MgO's was about 3 eV too low, and that of an oxide of Al and Ti 1.5 eV too high. So a change in the barrier for electrons between insulators was no better than predicting none.", "caveats": ["By our own rule, a cell is partly crystallised if its cations' strongest Bragg peak is over half a perfect crystal's. Glassy ones have 0.15 to 0.4 of it, and some lie between.", "The hybrid's gaps of these glasses can miss those of real films by about 2 eV either way. Silica's is 9.9 eV against a measured 8.9 (Afanas'ev and Stesmans, 2000), and MgO's barriers on GaN are 2.3 eV for holes and 0.1 for electrons, against a measured 1.2 and 2.8 (Supardan and colleagues, 2019)."], "against_photoemission": "This very pair wasn't compared. In the check's TiO₂ on GaN, the insulator's conduction edge over the channel's valence edge is 0.53 eV above one group's measured value, and the barrier for holes is 0.34 eV above one group's measured value. This design may miss by another amount.", "quench_ps": 13.8, "partly_crystallised": false, "strongest_bragg_peak_of_the_cations": 0.246, "barriers_ev": {"electrons": 0.676, "holes": 0.947}, "r2scan_gap_at_one_k_point_ev": 2.144, "largest_force_left_ev_angstrom": 0.166, "structure_from_learned_potential": {"lattice_angstrom": [[9.567, 5.524, 0.0], [-9.567, 5.524, 0.0], [0.0, 0.0, 44.002]], "sites_fractional": [["Ga", 0.9979, 0.5048, 0.6383], ["Ga", 0.1658, 0.8354, 0.6367], ["Ga", 0.9995, 0.0027, 0.6367], ["Ga", 0.1676, 0.3362, 0.6374], ["Ga", 0.3347, 0.6727, 0.6365], ["Ga", 0.3284, 0.166, 0.6349], ["Ga", 0.4996, 0.5058, 0.64], ["Ga", 0.6674, 0.8372, 0.6365], ["Ga", 0.4989, 0.0028, 0.6365], ["Ga", 0.6621, 0.338, 0.6385], ["Ga", 0.8338, 0.6711, 0.638], ["Ga", 0.8292, 0.1728, 0.6373], ["N", 0.1661, 0.6683, 0.6229], ["N", 0.3327, 0.9999, 0.6217], ["N", 0.1621, 0.1691, 0.6216], ["N", 0.3347, 0.505, 0.6235], ["N", 0.5027, 0.8388, 0.6222], ["N", 0.4957, 0.3379, 0.6241], ["N", 0.6664, 0.6685, 0.6232], ["N", 0.8334, 0.0068, 0.6235], ["N", 0.6622, 0.1722, 0.6224], ["N", 0.829, 0.5017, 0.6235], ["N", 0.9996, 0.8353, 0.6223], ["N", 0.9999, 0.3381, 0.6243], ["Ga", 0.1665, 0.6667, 0.5786], ["Ga", 0.3333, 0.9995, 0.578], ["Ga", 0.1656, 0.1669, 0.578], ["Ga", 0.3342, 0.5006, 0.579], ["Ga", 0.5006, 0.8342, 0.5782], ["Ga", 0.5, 0.3347, 0.5791], ["Ga", 0.6665, 0.6663, 0.5789], ["Ga", 0.8335, 0.0011, 0.5788], ["Ga", 0.6658, 0.1675, 0.5785], ["Ga", 0.8326, 0.5001, 0.579], ["Ga", 0.9998, 0.8332, 0.5784], ["Ga", 0.0003, 0.3342, 0.5792], ["N", 0.0, 0.5, 0.5641], ["N", 0.1667, 0.8333, 0.5641], ["N", 0.0, 0.0, 0.5641], ["N", 0.1667, 0.3333, 0.5641], ["N", 0.3333, 0.6667, 0.5641], ["N", 0.3333, 0.1667, 0.5641], ["N", 0.5, 0.5, 0.5641], ["N", 0.6667, 0.8333, 0.5641], ["N", 0.5, 0.0, 0.5641], ["N", 0.6667, 0.3333, 0.5641], ["N", 0.8333, 0.6667, 0.5641], ["N", 0.8333, 0.1667, 0.5641], ["Ga", 0.0, 0.5, 0.5196], ["Ga", 0.1667, 0.8333, 0.5196], ["Ga", 0.0, 0.0, 0.5196], ["Ga", 0.1667, 0.3333, 0.5196], ["Ga", 0.3333, 0.6667, 0.5196], ["Ga", 0.3333, 0.1667, 0.5196], ["Ga", 0.5, 0.5, 0.5196], ["Ga", 0.6667, 0.8333, 0.5196], ["Ga", 0.5, 0.0, 0.5196], ["Ga", 0.6667, 0.3333, 0.5196], ["Ga", 0.8333, 0.6667, 0.5196], ["Ga", 0.8333, 0.1667, 0.5196], ["N", 0.1667, 0.6667, 0.505], ["N", 0.3333, 1.0, 0.505], ["N", 0.1667, 0.1667, 0.505], ["N", 0.3333, 0.5, 0.505], ["N", 0.5, 0.8333, 0.505], ["N", 0.5, 0.3333, 0.505], ["N", 0.6667, 0.6667, 0.505], ["N", 0.8333, 1.0, 0.505], ["N", 0.6667, 0.1667, 0.505], ["N", 0.8333, 0.5, 0.505], ["N", 0.0, 0.8333, 0.505], ["N", 1.0, 0.3333, 0.505], ["Ga", 0.1667, 0.6667, 0.4606], ["Ga", 0.3333, 1.0, 0.4606], ["Ga", 0.1667, 0.1667, 0.4606], ["Ga", 0.3333, 0.5, 0.4606], ["Ga", 0.5, 0.8333, 0.4606], ["Ga", 0.5, 0.3333, 0.4606], ["Ga", 0.6667, 0.6667, 0.4606], ["Ga", 0.8333, 1.0, 0.4606], ["Ga", 0.6667, 0.1667, 0.4606], ["Ga", 0.8333, 0.5, 0.4606], ["Ga", 0.0, 0.8333, 0.4606], ["Ga", 1.0, 0.3333, 0.4606], ["N", 0.0, 0.5, 0.446], ["N", 0.1667, 0.8333, 0.446], ["N", 0.0, 0.0, 0.446], ["N", 0.1667, 0.3333, 0.446], ["N", 0.3333, 0.6667, 0.446], ["N", 0.3333, 0.1667, 0.446], ["N", 0.5, 0.5, 0.446], ["N", 0.6667, 0.8333, 0.446], ["N", 0.5, 0.0, 0.446], ["N", 0.6667, 0.3333, 0.446], ["N", 0.8333, 0.6667, 0.446], ["N", 0.8333, 0.1667, 0.446], ["Ga", 0.0, 0.5, 0.4015], ["Ga", 0.1667, 0.8333, 0.4015], ["Ga", 0.0, 0.0, 0.4015], ["Ga", 0.1667, 0.3333, 0.4015], ["Ga", 0.3333, 0.6667, 0.4015], ["Ga", 0.3333, 0.1667, 0.4015], ["Ga", 0.5, 0.5, 0.4015], ["Ga", 0.6667, 0.8333, 0.4015], ["Ga", 0.5, 0.0, 0.4015], ["Ga", 0.6667, 0.3333, 0.4015], ["Ga", 0.8333, 0.6667, 0.4015], ["Ga", 0.8333, 0.1667, 0.4015], ["N", 0.1667, 0.6667, 0.387], ["N", 0.3333, 1.0, 0.387], ["N", 0.1667, 0.1667, 0.387], ["N", 0.3333, 0.5, 0.387], ["N", 0.5, 0.8333, 0.387], ["N", 0.5, 0.3333, 0.387], ["N", 0.6667, 0.6667, 0.387], ["N", 0.8333, 1.0, 0.387], ["N", 0.6667, 0.1667, 0.387], ["N", 0.8333, 0.5, 0.387], ["N", 0.0, 0.8333, 0.387], ["N", 1.0, 0.3333, 0.387], ["H", 0.3333, 1.0, 0.3638], ["H", 0.1667, 0.1667, 0.3638], ["H", 0.3333, 0.5, 0.3638], ["H", 0.5, 0.8333, 0.3638], ["H", 0.6667, 0.6667, 0.3638], ["H", 0.6667, 0.1667, 0.3638], ["H", 0.8333, 0.5, 0.3638], ["H", 0.0, 0.8333, 0.3638], ["H", 1.0, 0.3333, 0.3638], ["Ga", 0.9928, 0.4957, 0.0001], ["Ga", 0.1619, 0.8281, 0.9998], ["Ga", 0.995, 0.997, 0.9999], ["Ga", 0.1604, 0.3347, 0.9979], ["Ga", 0.3328, 0.6678, 0.9995], ["Ga", 0.3236, 0.1585, 0.9997], ["Ga", 0.4956, 0.4953, 0.9993], ["Ga", 0.6604, 0.8302, 0.0013], ["Ga", 0.4993, 0.9993, 0.0016], ["Ga", 0.6613, 0.3311, 0.0013], ["Ga", 0.8266, 0.6616, 0.9989], ["Ga", 0.8293, 0.166, 0.0028], ["N", 0.1628, 0.662, 0.0139], ["N", 0.3293, 0.9945, 0.0146], ["N", 0.16, 0.1674, 0.0137], ["N", 0.3304, 0.4989, 0.0131], ["N", 0.4969, 0.8326, 0.016], ["N", 0.4907, 0.326, 0.0143], ["N", 0.6622, 0.6637, 0.0141], ["N", 0.8298, 0.9973, 0.015], ["N", 0.6634, 0.1667, 0.0158], ["N", 0.8275, 0.4977, 0.0152], ["N", 0.9939, 0.8294, 0.0141], ["N", 0.996, 0.3325, 0.0153], ["Ga", 0.1665, 0.6661, 0.0585], ["Ga", 0.3328, 0.9993, 0.0589], ["Ga", 0.1657, 0.1673, 0.0584], ["Ga", 0.333, 0.4998, 0.0581], ["Ga", 0.4996, 0.8332, 0.0596], ["Ga", 0.4985, 0.3322, 0.0588], ["Ga", 0.6665, 0.6661, 0.0587], ["Ga", 0.8333, 0.9994, 0.0593], ["Ga", 0.6663, 0.1669, 0.0597], ["Ga", 0.833, 0.5, 0.0591], ["Ga", 0.999, 0.8326, 0.0586], ["Ga", 0.0004, 0.3338, 0.0592], ["N", 0.0, 0.5, 0.0736], ["N", 0.1667, 0.8333, 0.0736], ["N", 0.0, 0.0, 0.0736], ["N", 0.1667, 0.3333, 0.0736], ["N", 0.3333, 0.6667, 0.0736], ["N", 0.3333, 0.1667, 0.0736], ["N", 0.5, 0.5, 0.0736], ["N", 0.6667, 0.8333, 0.0736], ["N", 0.5, 0.0, 0.0736], ["N", 0.6667, 0.3333, 0.0736], ["N", 0.8333, 0.6667, 0.0736], ["N", 0.8333, 0.1667, 0.0736], ["Ga", 0.0, 0.5, 0.118], ["Ga", 0.1667, 0.8333, 0.118], ["Ga", 0.0, 0.0, 0.118], ["Ga", 0.1667, 0.3333, 0.118], ["Ga", 0.3333, 0.6667, 0.118], ["Ga", 0.3333, 0.1667, 0.118], ["Ga", 0.5, 0.5, 0.118], ["Ga", 0.6667, 0.8333, 0.118], ["Ga", 0.5, 0.0, 0.118], ["Ga", 0.6667, 0.3333, 0.118], ["Ga", 0.8333, 0.6667, 0.118], ["Ga", 0.8333, 0.1667, 0.118], ["N", 0.1667, 0.6667, 0.1326], ["N", 0.3333, 1.0, 0.1326], ["N", 0.1667, 0.1667, 0.1326], ["N", 0.3333, 0.5, 0.1326], ["N", 0.5, 0.8333, 0.1326], ["N", 0.5, 0.3333, 0.1326], ["N", 0.6667, 0.6667, 0.1326], ["N", 0.8333, 1.0, 0.1326], ["N", 0.6667, 0.1667, 0.1326], ["N", 0.8333, 0.5, 0.1326], ["N", 0.0, 0.8333, 0.1326], ["N", 1.0, 0.3333, 0.1326], ["Ga", 0.1667, 0.6667, 0.1771], ["Ga", 0.3333, 1.0, 0.1771], ["Ga", 0.1667, 0.1667, 0.1771], ["Ga", 0.3333, 0.5, 0.1771], ["Ga", 0.5, 0.8333, 0.1771], ["Ga", 0.5, 0.3333, 0.1771], ["Ga", 0.6667, 0.6667, 0.1771], ["Ga", 0.8333, 1.0, 0.1771], ["Ga", 0.6667, 0.1667, 0.1771], ["Ga", 0.8333, 0.5, 0.1771], ["Ga", 0.0, 0.8333, 0.1771], ["Ga", 1.0, 0.3333, 0.1771], ["N", 0.0, 0.5, 0.1916], ["N", 0.1667, 0.8333, 0.1916], ["N", 0.0, 0.0, 0.1916], ["N", 0.1667, 0.3333, 0.1916], ["N", 0.3333, 0.6667, 0.1916], ["N", 0.3333, 0.1667, 0.1916], ["N", 0.5, 0.5, 0.1916], ["N", 0.6667, 0.8333, 0.1916], ["N", 0.5, 0.0, 0.1916], ["N", 0.6667, 0.3333, 0.1916], ["N", 0.8333, 0.6667, 0.1916], ["N", 0.8333, 0.1667, 0.1916], ["Ga", 0.0, 0.5, 0.2361], ["Ga", 0.1667, 0.8333, 0.2361], ["Ga", 0.0, 0.0, 0.2361], ["Ga", 0.1667, 0.3333, 0.2361], ["Ga", 0.3333, 0.6667, 0.2361], ["Ga", 0.3333, 0.1667, 0.2361], ["Ga", 0.5, 0.5, 0.2361], ["Ga", 0.6667, 0.8333, 0.2361], ["Ga", 0.5, 0.0, 0.2361], ["Ga", 0.6667, 0.3333, 0.2361], ["Ga", 0.8333, 0.6667, 0.2361], ["Ga", 0.8333, 0.1667, 0.2361], ["N", 0.1667, 0.6667, 0.2506], ["N", 0.3333, 1.0, 0.2506], ["N", 0.1667, 0.1667, 0.2506], ["N", 0.3333, 0.5, 0.2506], ["N", 0.5, 0.8333, 0.2506], ["N", 0.5, 0.3333, 0.2506], ["N", 0.6667, 0.6667, 0.2506], ["N", 0.8333, 1.0, 0.2506], ["N", 0.6667, 0.1667, 0.2506], ["N", 0.8333, 0.5, 0.2506], ["N", 0.0, 0.8333, 0.2506], ["N", 1.0, 0.3333, 0.2506], ["H", 0.3333, 1.0, 0.2738], ["H", 0.1667, 0.1667, 0.2738], ["H", 0.3333, 0.5, 0.2738], ["H", 0.5, 0.8333, 0.2738], ["H", 0.6667, 0.6667, 0.2738], ["H", 0.6667, 0.1667, 0.2738], ["H", 0.8333, 0.5, 0.2738], ["H", 0.0, 0.8333, 0.2738], ["H", 1.0, 0.3333, 0.2738], ["O", 0.3688, 0.713, 0.6776], ["O", 0.0741, 0.9376, 0.8217], ["O", 0.6621, 0.903, 0.7767], ["O", 0.9875, 0.9715, 0.6786], ["O", 0.0822, 0.3558, 0.8829], ["O", 0.9671, 0.1026, 0.7824], ["Zr", 0.2334, 0.1462, 0.8141], ["Ti", 0.8253, 0.0135, 0.94], ["O", 0.6464, 0.7157, 0.729], ["Ti", 0.2352, 0.3366, 0.7165], ["O", 0.5743, 0.2535, 0.7355], ["O", 0.9695, 0.9753, 0.9564], ["Ti", 0.9659, 0.1324, 0.8722], ["O", 0.5985, 0.6059, 0.8131], ["O", 0.2572, 0.6037, 0.848], ["O", 0.229, 0.0372, 0.9013], ["O", 0.7901, 0.1914, 0.6773], ["Ti", 0.6422, 0.485, 0.933], ["O", 0.596, 0.1555, 0.8581], ["Ti", 0.4066, 0.1219, 0.8843], ["O", 0.2193, 0.0319, 0.7753], ["O", 0.4405, 0.6779, 0.7872], ["O", 0.5448, 0.0716, 0.7869], ["Ti", 0.444, 0.6494, 0.831], ["O", 0.1241, 0.2005, 0.8456], ["Ti", 0.1545, 0.9945, 0.6993], ["O", 0.659, 0.8532, 0.9595], ["O", 0.5183, 0.4848, 0.9582], ["O", 0.0527, 0.3686, 0.8182], ["O", 0.4146, 0.3392, 0.7263], ["Ti", 0.8124, 0.0552, 0.7596], ["O", 0.3526, 0.1444, 0.8475], ["O", 0.528, 0.0154, 0.9594], ["O", 0.3713, 0.7196, 0.9592], ["O", 0.1242, 0.8088, 0.9584], ["O", 0.3707, 0.4638, 0.8422], ["O", 0.9542, 0.9703, 0.8791], ["O", 0.6972, 0.1161, 0.735], ["O", 0.9836, 0.5381, 0.6785], ["O", 0.0001, 0.827, 0.7282], ["Zr", 0.9411, 0.4656, 0.8013], ["Ti", 0.9636, 0.6452, 0.7056], ["O", 0.9968, 0.6614, 0.79], ["O", 0.4868, 0.0247, 0.9049], ["O", 0.6822, 0.9567, 0.9106], ["Zr", 0.0079, 0.3598, 0.9282], ["O", 0.8442, 0.698, 0.8547], ["Ti", 0.6429, 0.702, 0.7735], ["O", 0.4413, 0.8082, 0.7296], ["O", 0.9555, 0.1517, 0.9147], ["O", 0.8025, 0.5187, 0.7255], ["O", 0.2986, 0.7997, 0.779], ["O", 0.9661, 0.4844, 0.9586], ["Ti", 0.2646, 0.6479, 0.7547], ["Ti", 0.6213, 0.1811, 0.9318], ["O", 0.4983, 0.0097, 0.6795], ["Ti", 0.82, 0.8416, 0.7031], ["Ti", 0.2348, 0.6911, 0.882], ["O", 0.6769, 0.8283, 0.6785], ["Ti", 0.5822, 0.426, 0.8001], ["O", 0.4769, 0.8603, 0.8313], ["O", 0.7994, 0.0827, 0.855], ["O", 0.8951, 0.4513, 0.8447], ["O", 0.1927, 0.3374, 0.6783], ["O", 0.5428, 0.2811, 0.9063], ["O", 0.8156, 0.5066, 0.9073], ["Ti", 0.4789, 0.88, 0.7904], ["O", 0.7268, 0.3888, 0.7913], ["Zr", 0.6017, 0.9753, 0.8688], ["O", 0.8261, 0.16, 0.9603], ["Zr", 0.0234, 0.8413, 0.778], ["O", 0.6315, 0.3281, 0.6813], ["O", 0.7792, 0.2597, 0.9093], ["O", 0.8547, 0.9863, 0.7272], ["O", 0.5144, 0.5343, 0.6826], ["O", 0.0946, 0.5807, 0.9094], ["O", 0.3372, 0.5409, 0.7282], ["Ti", 0.3516, 0.1571, 0.7471], ["O", 0.4126, 0.7759, 0.898], ["O", 0.8243, 0.7922, 0.7796], ["O", 0.6182, 0.5667, 0.8994], ["O", 0.8077, 0.6217, 0.9569], ["O", 0.1886, 0.1375, 0.7274], ["Ti", 0.6454, 0.1655, 0.6986], ["O", 0.1985, 0.8151, 0.8663], ["Ti", 0.5008, 0.8533, 0.9364], ["Zr", 0.0327, 0.8534, 0.8653], ["O", 0.1703, 0.6945, 0.7248], ["O", 0.2617, 0.0948, 0.9609], ["O", 0.1378, 0.3594, 0.9574], ["O", 0.5909, 0.7422, 0.8575], ["O", 0.003, 0.7905, 0.911], ["Ti", 0.4864, 0.6691, 0.7039], ["O", 0.1665, 0.8347, 0.6791], ["O", 0.235, 0.3081, 0.7889], ["O", 0.8534, 0.2578, 0.777], ["O", 0.1162, 0.5033, 0.7715], ["O", 0.6227, 0.4317, 0.845], ["Ti", 0.0762, 0.2969, 0.7786], ["O", 0.8455, 0.6912, 0.6803], ["O", 0.0803, 0.3001, 0.7362], ["O", 0.6452, 0.3183, 0.959], ["O", 0.3232, 0.0006, 0.7239], ["Ti", 0.1796, 0.3969, 0.8477], ["Ti", 0.96, 0.6275, 0.9312], ["Ti", 0.6718, 0.2209, 0.7681], ["O", 0.2756, 0.1168, 0.6739], ["Ti", 0.3309, 0.8432, 0.7051], ["O", 0.4377, 0.2587, 0.7882], ["Zr", 0.7319, 0.3574, 0.8706], ["Ti", 0.6094, 0.4286, 0.7176], ["O", 0.6085, 0.5153, 0.7623], ["Ti", 0.6612, 0.6149, 0.8593], ["Ti", 0.1288, 0.9615, 0.938]]}, "structure_after_r2scan": {"lattice_angstrom": [[9.567, 5.524, 0.0], [-9.567, 5.524, 0.0], [0.0, 0.0, 44.002]], "sites_fractional": [["Ga", 0.0017, 0.5048, 0.6381], ["Ga", 0.1698, 0.8358, 0.637], ["Ga", 0.0033, 0.0019, 0.6369], ["Ga", 0.1705, 0.3358, 0.6375], ["Ga", 0.3373, 0.6727, 0.6366], ["Ga", 0.3317, 0.1662, 0.6353], ["Ga", 0.5003, 0.5064, 0.6379], ["Ga", 0.6707, 0.8368, 0.6364], ["Ga", 0.503, 0.003, 0.6367], ["Ga", 0.6659, 0.3369, 0.6398], ["Ga", 0.8373, 0.6703, 0.6384], ["Ga", 0.8336, 0.1715, 0.6369], ["N", 0.1695, 0.6693, 0.6228], ["N", 0.3365, 0.0002, 0.622], ["N", 0.1654, 0.1687, 0.6218], ["N", 0.3345, 0.5048, 0.6227], ["N", 0.5059, 0.8385, 0.6223], ["N", 0.4999, 0.3378, 0.6244], ["N", 0.6708, 0.6693, 0.623], ["N", 0.8371, 0.0054, 0.6233], ["N", 0.6664, 0.1723, 0.6227], ["N", 0.8318, 0.5011, 0.6239], ["N", 0.0029, 0.8346, 0.6225], ["N", 0.0031, 0.338, 0.6241], ["Ga", 0.167, 0.667, 0.5787], ["Ga", 0.3337, 0.9994, 0.5782], ["Ga", 0.1659, 0.1668, 0.5782], ["Ga", 0.3335, 0.5006, 0.5786], ["Ga", 0.5009, 0.8343, 0.5783], ["Ga", 0.5008, 0.3344, 0.5793], ["Ga", 0.6676, 0.6668, 0.5788], ["Ga", 0.8341, 0.0009, 0.5787], ["Ga", 0.6662, 0.1677, 0.5787], ["Ga", 0.8326, 0.5, 0.5793], ["Ga", 0.0003, 0.8331, 0.5786], ["Ga", 0.0008, 0.3343, 0.5792], ["N", 0.0, 0.5, 0.5641], ["N", 0.1667, 0.8333, 0.5641], ["N", 0.0, 0.0, 0.5641], ["N", 0.1667, 0.3333, 0.5641], ["N", 0.3333, 0.6667, 0.5641], ["N", 0.3333, 0.1667, 0.5641], ["N", 0.5, 0.5, 0.5641], ["N", 0.6667, 0.8333, 0.5641], ["N", 0.5, 0.0, 0.5641], ["N", 0.6667, 0.3333, 0.5641], ["N", 0.8333, 0.6667, 0.5641], ["N", 0.8333, 0.1667, 0.5641], ["Ga", 0.0, 0.5, 0.5196], ["Ga", 0.1667, 0.8333, 0.5196], ["Ga", 0.0, 0.0, 0.5196], ["Ga", 0.1667, 0.3333, 0.5196], ["Ga", 0.3333, 0.6667, 0.5196], ["Ga", 0.3333, 0.1667, 0.5196], ["Ga", 0.5, 0.5, 0.5196], ["Ga", 0.6667, 0.8333, 0.5196], ["Ga", 0.5, 0.0, 0.5196], ["Ga", 0.6667, 0.3333, 0.5196], ["Ga", 0.8333, 0.6667, 0.5196], ["Ga", 0.8333, 0.1667, 0.5196], ["N", 0.1667, 0.6667, 0.505], ["N", 0.3333, 1.0, 0.505], ["N", 0.1667, 0.1667, 0.505], ["N", 0.3333, 0.5, 0.505], ["N", 0.5, 0.8333, 0.505], ["N", 0.5, 0.3333, 0.505], ["N", 0.6667, 0.6667, 0.505], ["N", 0.8333, 1.0, 0.505], ["N", 0.6667, 0.1667, 0.505], ["N", 0.8333, 0.5, 0.505], ["N", 0.0, 0.8333, 0.505], ["N", 1.0, 0.3333, 0.505], ["Ga", 0.1667, 0.6667, 0.4606], ["Ga", 0.3333, 1.0, 0.4606], ["Ga", 0.1667, 0.1667, 0.4606], ["Ga", 0.3333, 0.5, 0.4606], ["Ga", 0.5, 0.8333, 0.4606], ["Ga", 0.5, 0.3333, 0.4606], ["Ga", 0.6667, 0.6667, 0.4606], ["Ga", 0.8333, 1.0, 0.4606], ["Ga", 0.6667, 0.1667, 0.4606], ["Ga", 0.8333, 0.5, 0.4606], ["Ga", 0.0, 0.8333, 0.4606], ["Ga", 1.0, 0.3333, 0.4606], ["N", 0.0, 0.5, 0.446], ["N", 0.1667, 0.8333, 0.446], ["N", 0.0, 0.0, 0.446], ["N", 0.1667, 0.3333, 0.446], ["N", 0.3333, 0.6667, 0.446], ["N", 0.3333, 0.1667, 0.446], ["N", 0.5, 0.5, 0.446], ["N", 0.6667, 0.8333, 0.446], ["N", 0.5, 0.0, 0.446], ["N", 0.6667, 0.3333, 0.446], ["N", 0.8333, 0.6667, 0.446], ["N", 0.8333, 0.1667, 0.446], ["Ga", 0.0, 0.5, 0.4015], ["Ga", 0.1667, 0.8333, 0.4015], ["Ga", 0.0, 0.0, 0.4015], ["Ga", 0.1667, 0.3333, 0.4015], ["Ga", 0.3333, 0.6667, 0.4015], ["Ga", 0.3333, 0.1667, 0.4015], ["Ga", 0.5, 0.5, 0.4015], ["Ga", 0.6667, 0.8333, 0.4015], ["Ga", 0.5, 0.0, 0.4015], ["Ga", 0.6667, 0.3333, 0.4015], ["Ga", 0.8333, 0.6667, 0.4015], ["Ga", 0.8333, 0.1667, 0.4015], ["N", 0.1667, 0.6667, 0.387], ["N", 0.3333, 1.0, 0.387], ["N", 0.1667, 0.1667, 0.387], ["N", 0.3333, 0.5, 0.387], ["N", 0.5, 0.8333, 0.387], ["N", 0.5, 0.3333, 0.387], ["N", 0.6667, 0.6667, 0.387], ["N", 0.8333, 1.0, 0.387], ["N", 0.6667, 0.1667, 0.387], ["N", 0.8333, 0.5, 0.387], ["N", 0.0, 0.8333, 0.387], ["N", 1.0, 0.3333, 0.387], ["H", 0.3333, 1.0, 0.3638], ["H", 0.1667, 0.1667, 0.3638], ["H", 0.3333, 0.5, 0.3638], ["H", 0.5, 0.8333, 0.3638], ["H", 0.6667, 0.6667, 0.3638], ["H", 0.6667, 0.1667, 0.3638], ["H", 0.8333, 0.5, 0.3638], ["H", 0.0, 0.8333, 0.3638], ["H", 1.0, 0.3333, 0.3638], ["Ga", 0.9957, 0.4943, 0.0003], ["Ga", 0.1639, 0.8273, 0.0002], ["Ga", 0.9979, 0.9946, 0.9998], ["Ga", 0.1635, 0.3327, 0.9987], ["Ga", 0.3353, 0.6677, 0.9992], ["Ga", 0.3243, 0.1568, 0.9995], ["Ga", 0.499, 0.4941, 0.9989], ["Ga", 0.6625, 0.8292, 0.0023], ["Ga", 0.5009, 0.9974, 0.0021], ["Ga", 0.6633, 0.3293, 0.0015], ["Ga", 0.8301, 0.6603, 0.9986], ["Ga", 0.8298, 0.1642, 0.0023], ["N", 0.1653, 0.6611, 0.014], ["N", 0.3312, 0.9938, 0.0146], ["N", 0.1615, 0.165, 0.0141], ["N", 0.3341, 0.4989, 0.013], ["N", 0.4985, 0.8311, 0.0164], ["N", 0.4926, 0.3243, 0.0142], ["N", 0.6654, 0.6622, 0.014], ["N", 0.833, 0.9974, 0.015], ["N", 0.6651, 0.1653, 0.0161], ["N", 0.8302, 0.4964, 0.015], ["N", 0.9959, 0.8277, 0.0143], ["N", 0.9973, 0.3302, 0.0152], ["Ga", 0.1669, 0.666, 0.0585], ["Ga", 0.333, 0.9993, 0.0589], ["Ga", 0.1658, 0.1669, 0.0585], ["Ga", 0.3336, 0.5001, 0.058], ["Ga", 0.4995, 0.8329, 0.0598], ["Ga", 0.4986, 0.332, 0.0586], ["Ga", 0.6669, 0.6657, 0.0586], ["Ga", 0.8339, 0.9999, 0.0592], ["Ga", 0.6666, 0.1668, 0.0598], ["Ga", 0.8333, 0.5, 0.059], ["Ga", 0.999, 0.8324, 0.0587], ["Ga", 0.0002, 0.3334, 0.0591], ["N", 0.0, 0.5, 0.0736], ["N", 0.1667, 0.8333, 0.0736], ["N", 0.0, 0.0, 0.0736], ["N", 0.1667, 0.3333, 0.0736], ["N", 0.3333, 0.6667, 0.0736], ["N", 0.3333, 0.1667, 0.0736], ["N", 0.5, 0.5, 0.0736], ["N", 0.6667, 0.8333, 0.0736], ["N", 0.5, 0.0, 0.0736], ["N", 0.6667, 0.3333, 0.0736], ["N", 0.8333, 0.6667, 0.0736], ["N", 0.8333, 0.1667, 0.0736], ["Ga", 0.0, 0.5, 0.118], ["Ga", 0.1667, 0.8333, 0.118], ["Ga", 0.0, 0.0, 0.118], ["Ga", 0.1667, 0.3333, 0.118], ["Ga", 0.3333, 0.6667, 0.118], ["Ga", 0.3333, 0.1667, 0.118], ["Ga", 0.5, 0.5, 0.118], ["Ga", 0.6667, 0.8333, 0.118], ["Ga", 0.5, 0.0, 0.118], ["Ga", 0.6667, 0.3333, 0.118], ["Ga", 0.8333, 0.6667, 0.118], ["Ga", 0.8333, 0.1667, 0.118], ["N", 0.1667, 0.6667, 0.1326], ["N", 0.3333, 1.0, 0.1326], ["N", 0.1667, 0.1667, 0.1326], ["N", 0.3333, 0.5, 0.1326], ["N", 0.5, 0.8333, 0.1326], ["N", 0.5, 0.3333, 0.1326], ["N", 0.6667, 0.6667, 0.1326], ["N", 0.8333, 1.0, 0.1326], ["N", 0.6667, 0.1667, 0.1326], ["N", 0.8333, 0.5, 0.1326], ["N", 0.0, 0.8333, 0.1326], ["N", 1.0, 0.3333, 0.1326], ["Ga", 0.1667, 0.6667, 0.1771], ["Ga", 0.3333, 1.0, 0.1771], ["Ga", 0.1667, 0.1667, 0.1771], ["Ga", 0.3333, 0.5, 0.1771], ["Ga", 0.5, 0.8333, 0.1771], ["Ga", 0.5, 0.3333, 0.1771], ["Ga", 0.6667, 0.6667, 0.1771], ["Ga", 0.8333, 1.0, 0.1771], ["Ga", 0.6667, 0.1667, 0.1771], ["Ga", 0.8333, 0.5, 0.1771], ["Ga", 0.0, 0.8333, 0.1771], ["Ga", 1.0, 0.3333, 0.1771], ["N", 0.0, 0.5, 0.1916], ["N", 0.1667, 0.8333, 0.1916], ["N", 0.0, 0.0, 0.1916], ["N", 0.1667, 0.3333, 0.1916], ["N", 0.3333, 0.6667, 0.1916], ["N", 0.3333, 0.1667, 0.1916], ["N", 0.5, 0.5, 0.1916], ["N", 0.6667, 0.8333, 0.1916], ["N", 0.5, 0.0, 0.1916], ["N", 0.6667, 0.3333, 0.1916], ["N", 0.8333, 0.6667, 0.1916], ["N", 0.8333, 0.1667, 0.1916], ["Ga", 0.0, 0.5, 0.2361], ["Ga", 0.1667, 0.8333, 0.2361], ["Ga", 0.0, 0.0, 0.2361], ["Ga", 0.1667, 0.3333, 0.2361], ["Ga", 0.3333, 0.6667, 0.2361], ["Ga", 0.3333, 0.1667, 0.2361], ["Ga", 0.5, 0.5, 0.2361], ["Ga", 0.6667, 0.8333, 0.2361], ["Ga", 0.5, 0.0, 0.2361], ["Ga", 0.6667, 0.3333, 0.2361], ["Ga", 0.8333, 0.6667, 0.2361], ["Ga", 0.8333, 0.1667, 0.2361], ["N", 0.1667, 0.6667, 0.2506], ["N", 0.3333, 1.0, 0.2506], ["N", 0.1667, 0.1667, 0.2506], ["N", 0.3333, 0.5, 0.2506], ["N", 0.5, 0.8333, 0.2506], ["N", 0.5, 0.3333, 0.2506], ["N", 0.6667, 0.6667, 0.2506], ["N", 0.8333, 1.0, 0.2506], ["N", 0.6667, 0.1667, 0.2506], ["N", 0.8333, 0.5, 0.2506], ["N", 0.0, 0.8333, 0.2506], ["N", 1.0, 0.3333, 0.2506], ["H", 0.3333, 1.0, 0.2738], ["H", 0.1667, 0.1667, 0.2738], ["H", 0.3333, 0.5, 0.2738], ["H", 0.5, 0.8333, 0.2738], ["H", 0.6667, 0.6667, 0.2738], ["H", 0.6667, 0.1667, 0.2738], ["H", 0.8333, 0.5, 0.2738], ["H", 0.0, 0.8333, 0.2738], ["H", 1.0, 0.3333, 0.2738], ["O", 0.3719, 0.7164, 0.6777], ["O", 0.0915, 0.9372, 0.8218], ["O", 0.6786, 0.8966, 0.7758], ["O", 0.997, 0.9706, 0.6787], ["O", 0.1084, 0.347, 0.8838], ["O", 0.9824, 0.0973, 0.7816], ["Zr", 0.2579, 0.1436, 0.8152], ["Ti", 0.8316, 0.0041, 0.9408], ["O", 0.6576, 0.7073, 0.7282], ["Ti", 0.2517, 0.3391, 0.7159], ["O", 0.5895, 0.2525, 0.7389], ["O", 0.9688, 0.9642, 0.9569], ["Ti", 0.998, 0.1305, 0.8754], ["O", 0.6228, 0.6067, 0.8134], ["O", 0.2817, 0.5959, 0.849], ["O", 0.2708, 0.0169, 0.9047], ["O", 0.8021, 0.1794, 0.6776], ["Ti", 0.6542, 0.4773, 0.9334], ["O", 0.6218, 0.1461, 0.8585], ["Ti", 0.4374, 0.112, 0.8849], ["O", 0.2403, 0.0316, 0.7757], ["O", 0.4611, 0.6735, 0.7871], ["O", 0.5669, 0.0671, 0.789], ["Ti", 0.4641, 0.6434, 0.8305], ["O", 0.1462, 0.1956, 0.846], ["Ti", 0.1617, 0.996, 0.6996], ["O", 0.6628, 0.8514, 0.961], ["O", 0.5303, 0.4798, 0.9584], ["O", 0.0753, 0.3674, 0.8187], ["O", 0.4337, 0.3434, 0.7248], ["Ti", 0.8286, 0.0519, 0.7589], ["O", 0.3687, 0.1333, 0.8496], ["O", 0.5324, 0.011, 0.9604], ["O", 0.3753, 0.7203, 0.9589], ["O", 0.1285, 0.8069, 0.959], ["O", 0.3932, 0.4555, 0.8402], ["O", 0.0221, 0.9891, 0.8873], ["O", 0.7175, 0.1218, 0.7357], ["O", 0.998, 0.5404, 0.6784], ["O", 0.0225, 0.8304, 0.7286], ["Zr", 0.9627, 0.4663, 0.8026], ["Ti", 0.9854, 0.6503, 0.7058], ["O", 0.0154, 0.6625, 0.7921], ["O", 0.5283, 0.0214, 0.9063], ["O", 0.6991, 0.9339, 0.9105], ["Zr", 0.0259, 0.3601, 0.9278], ["O", 0.8621, 0.7058, 0.8564], ["Ti", 0.6608, 0.7012, 0.773], ["O", 0.453, 0.8116, 0.7298], ["O", 0.9633, 0.1489, 0.9168], ["O", 0.8286, 0.5229, 0.7267], ["O", 0.3155, 0.7955, 0.78], ["O", 0.9803, 0.482, 0.9586], ["Ti", 0.2746, 0.6459, 0.7542], ["Ti", 0.653, 0.177, 0.9344], ["O", 0.5087, 0.009, 0.6797], ["Ti", 0.823, 0.8345, 0.7021], ["Ti", 0.2497, 0.6821, 0.8818], ["O", 0.6844, 0.8314, 0.6785], ["Ti", 0.6033, 0.4244, 0.8026], ["O", 0.4986, 0.8542, 0.8313], ["O", 0.8294, 0.0623, 0.8576], ["O", 0.9174, 0.4482, 0.8463], ["O", 0.1986, 0.3346, 0.6783], ["O", 0.5656, 0.2723, 0.9064], ["O", 0.8282, 0.5021, 0.9076], ["Ti", 0.4966, 0.8746, 0.7905], ["O", 0.748, 0.3885, 0.7927], ["Zr", 0.6269, 0.9633, 0.8689], ["O", 0.8145, 0.1521, 0.9596], ["Zr", 0.0425, 0.8403, 0.7781], ["O", 0.65, 0.3221, 0.6827], ["O", 0.8055, 0.2613, 0.9091], ["O", 0.867, 0.9804, 0.7269], ["O", 0.5011, 0.5452, 0.6789], ["O", 0.1094, 0.5739, 0.9093], ["O", 0.3475, 0.5427, 0.7283], ["Ti", 0.3652, 0.1576, 0.747], ["O", 0.4259, 0.7722, 0.8977], ["O", 0.8417, 0.7884, 0.7788], ["O", 0.6274, 0.5571, 0.8996], ["O", 0.8189, 0.618, 0.9567], ["O", 0.2027, 0.1394, 0.7283], ["Ti", 0.6618, 0.1644, 0.6985], ["O", 0.211, 0.8007, 0.8638], ["Ti", 0.5102, 0.8518, 0.9366], ["Zr", 0.0578, 0.8518, 0.865], ["O", 0.1817, 0.6956, 0.7253], ["O", 0.2569, 0.0925, 0.9611], ["O", 0.146, 0.3505, 0.958], ["O", 0.6066, 0.7361, 0.8583], ["O", 0.0239, 0.7807, 0.9099], ["Ti", 0.4932, 0.6712, 0.7032], ["O", 0.1754, 0.8361, 0.6796], ["O", 0.2493, 0.2989, 0.789], ["O", 0.8727, 0.2557, 0.7789], ["O", 0.131, 0.5013, 0.7722], ["O", 0.6443, 0.429, 0.8458], ["Ti", 0.0924, 0.2919, 0.7789], ["O", 0.8539, 0.6909, 0.6809], ["O", 0.0984, 0.3017, 0.7367], ["O", 0.66, 0.3157, 0.9592], ["O", 0.3404, 0.0059, 0.7239], ["Ti", 0.2024, 0.3898, 0.8475], ["Ti", 0.9722, 0.6223, 0.9316], ["Ti", 0.6926, 0.2179, 0.7704], ["O", 0.2852, 0.1191, 0.6745], ["Ti", 0.3452, 0.8477, 0.7046], ["O", 0.4587, 0.2599, 0.7902], ["Zr", 0.752, 0.3501, 0.8716], ["Ti", 0.6325, 0.4264, 0.7245], ["O", 0.6278, 0.5103, 0.763], ["Ti", 0.6788, 0.6115, 0.8604], ["Ti", 0.1386, 0.9567, 0.9363]]}, "definitions": "The barrier for holes is the channel's valence edge less the insulator's, and that for electrons is the insulator's conduction edge less the channel's. By our own rule, the glass's valence edge passes over one filled level for every 20 anions, which in oxides usually puts it 0.2 to 0.7 eV under the highest, and with nitrogen can put it further. Its conduction edge passes over up to as many empty levels that are spread over fewer than ten atoms.", "run_times": ["r²SCAN and HSE06 on the channel's crystal (4 atoms): 11 s on 16 vCPUs (Intel Xeon).", "melt, quench and vibrations of the glass with PET-MAD, 6 runs (105 atoms): 916 to 2,461 s each on 4 vCPUs (AMD EPYC, Intel Xeon).", "r²SCAN relaxation of the glass in the DFT code, 6 runs (105 atoms): 199 to 940 s each on 16 vCPUs (AMD EPYC, Intel Xeon).", "levels of the glass in the DFT code, once with HSE06 and twice with dielectric-dependent PBE0, 6 runs (105 atoms): 274 to 733 s each on 16 vCPUs (AMD EPYC, Intel Xeon).", "melt and quench of the insulator on the channel with PET-MAD, 10 runs (282 atoms): 543 to 1,715 s each on 16 vCPUs (AMD EPYC, Intel Xeon).", "r²SCAN relaxation of the stack in the DFT code, 10 runs (372 atoms): 385 to 1,401 s each on 16 vCPUs (Intel Xeon)."]}